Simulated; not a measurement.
{"material": "amorphous Sr₀.₉Tb₀.₁O₁.₀₅ on GaN", "family": "amorphous insulators on GaN and silicon carbide", "design": {"channel": "GaN", "host": "Sr", "guest": "Tb", "share": 0.1, "nitrogen": 0}, "what": "one cell of amorphous Sr₀.₉Tb₀.₁O₁.₀₅", "formula": "Sr41Tb4O47", "method": "Quenched from the melt with the learned potential PET-MAD, which also gave the vibrations, and relaxed with its cell in r²SCAN (our DFT code). The gap with vibrations is from one snapshot, so its difference from the gap at rest is noisy. A gap is at Γ. It passes over one filled level for every 20 anions, and up to as many empty ones that are spread over fewer than ten atoms. Our DFT code is version 0.2.0, and VASP is version 6.6.1, in our patched build r10. PET-MAD gives forces in two ways, as the gradient of its energy and by a quicker direct prediction, which needn't agree with it. This cell was quenched with the gradient, and the glasses in the method's own check against measurements with the direct forces. The optical permittivity is from r²SCAN in VASP.", "check_against_measurements": {"summary": "Barriers for holes were compared with 18 photoemission values from three groups, mostly of simple oxides on GaN. A change of insulator within one group's values was 0.63 eV off, against 1.03 eV for predicting no change, but among the metal oxides alone it was hardly better than predicting no change. Barriers for electrons failed the same check (1.6 eV off, no better than no change), and oxynitrides, the interface's own dipole and the other properties are unchecked.", "properties": {"barrier for holes": {"bar": "missed, with an error in a change of 0.63 eV, where 0.5 was allowed and predicting no change gives 1.03", "least_change_taken_as_resolved": "0.65 eV"}}, "failed": {"barrier for electrons": "an error in a change of 1.63 eV, against a bar of 0.50 and 1.60 for predicting no change"}}, "known_limit": "Against 12 measured cases on GaN and SiC, ten of this method's conduction edges were within about 0.8 eV, as often high as low. MgO's was about 3 eV too low, and that of an oxide of Al and Ti 1.5 eV too high. So a change in the barrier for electrons between insulators was no better than predicting none. Where our DFT code holds a lanthanide's 4f shell in the core, it uses pslibrary's PAW files with an added f projector. That projector was set by agreement with VASP, so a repeat in VASP isn't wholly independent.", "caveats": ["The learned potential treated Tb as Y. DFT has Tb with its 4f shell in the core, so the edges leave out any 4f levels.", "By our own rule, a cell is partly crystallised if its cations' strongest Bragg peak is over half a perfect crystal's. Glassy ones have 0.15 to 0.4 of it, and some lie between.", "The hybrid's gaps of these glasses can miss those of real films by about 2 eV either way. Silica's is 9.9 eV against a measured 8.9 (Afanas'ev and Stesmans, 2000), and MgO's barriers on GaN are 2.3 eV for holes and 0.1 for electrons, against a measured 1.2 and 2.8 (Supardan and colleagues, 2019)."], "quench_ps": 13.8, "partly_crystallised": false, "density_g_cm3": 4.678, "optical_permittivity_zz": 3.42, "gap_ev": {"r2scan": 2.72, "hse06": 3.65, "dielectric_dependent_pbe0": 4.729, "dielectric_dependent_pbe0_with_vibrations": 4.455}, "cations": {"Sr": {"anions_around": 5.244, "median_bond_angstrom": 2.515}, "Tb": {"anions_around": 5.0, "median_bond_angstrom": 2.223}}, "largest_force_left_ev_angstrom": 0.026, "structure_from_learned_potential": {"lattice_angstrom": [[12.125, 0.0, 0.0], [0.0, 12.125, 0.0], [0.0, 0.0, 12.125]], "sites_fractional": [["Sr", 0.7166, 0.1078, 0.4487], ["Sr", 0.7317, 0.8208, 0.8515], ["O", 0.537, 0.5258, 0.3745], ["O", 0.9977, 0.376, 0.5667], ["Sr", 0.9455, 0.5577, 0.5261], ["Tb", 0.2532, 0.1884, 0.7778], ["Sr", 0.971, 0.7263, 0.7727], ["O", 0.7529, 0.4597, 0.1328], ["Sr", 0.2198, 0.208, 0.3073], ["Sr", 0.4315, 0.2221, 0.5104], ["O", 0.3645, 0.7337, 0.3942], ["O", 0.0955, 0.629, 0.6648], ["Sr", 0.2287, 0.9083, 0.284], ["Sr", 0.1219, 0.4928, 0.8288], ["Tb", 0.9652, 0.2487, 0.4516], ["O", 0.8671, 0.1544, 0.5753], ["O", 0.622, 0.7895, 0.3713], ["Sr", 0.9581, 0.0928, 0.2473], ["O", 0.1167, 0.8459, 0.4531], ["O", 0.0747, 0.1087, 0.4199], ["Sr", 0.3891, 0.3854, 0.0272], ["O", 0.8168, 0.6315, 0.8632], ["O", 0.7633, 0.2121, 0.8439], ["O", 0.3972, 0.5781, 0.1256], ["O", 0.3036, 0.5517, 0.8916], ["O", 0.3852, 0.2643, 0.8743], ["O", 0.0459, 0.2762, 0.2535], ["O", 0.8808, 0.7775, 0.1697], ["Sr", 0.0488, 0.9801, 0.8282], ["O", 0.8673, 0.8752, 0.6846], ["Sr", 0.5262, 0.9178, 0.0187], ["Sr", 0.7997, 0.3806, 0.9487], ["Sr", 0.5003, 0.644, 0.529], ["Sr", 0.5044, 0.6271, 0.9543], ["Sr", 0.4798, 0.9302, 0.7309], ["Sr", 0.1912, 0.4403, 0.5491], ["O", 0.6202, 0.9813, 0.5798], ["O", 0.3728, 0.104, 0.6721], ["O", 0.6299, 0.0014, 0.8642], ["Sr", 0.4651, 0.9054, 0.4577], ["O", 0.3352, 0.8452, 0.6116], ["Sr", 0.0502, 0.2351, 0.0426], ["Sr", 0.7917, 0.6427, 0.0621], ["O", 0.2014, 0.3492, 0.7267], ["O", 0.4067, 0.8076, 0.9032], ["O", 0.8994, 0.5695, 0.3408], ["Tb", 0.2252, 0.712, 0.5134], ["O", 0.5484, 0.351, 0.6298], ["O", 0.3518, 0.0563, 0.3946], ["Sr", 0.2789, 0.0614, 0.0461], ["Sr", 0.7233, 0.8043, 0.5546], ["O", 0.1008, 0.0942, 0.6835], ["O", 0.876, 0.9624, 0.9361], ["O", 0.3433, 0.2226, 0.141], ["O", 0.608, 0.7344, 0.7086], ["O", 0.1521, 0.1216, 0.9142], ["O", 0.336, 0.583, 0.6133], ["Sr", 0.9217, 0.4182, 0.23], ["O", 0.8404, 0.9796, 0.369], ["Sr", 0.2802, 0.7234, 0.7676], ["Sr", 0.3956, 0.4411, 0.7453], ["O", 0.7373, 0.5828, 0.5389], ["Sr", 0.4778, 0.7309, 0.2314], ["Sr", 0.0198, 0.8668, 0.0642], ["Sr", 0.9818, 0.2572, 0.7269], ["O", 0.5724, 0.4504, 0.8764], ["Sr", 0.7625, 0.0517, 0.7117], ["O", 0.6283, 0.7552, 0.0654], ["O", 0.992, 0.3693, 0.9085], ["Tb", 0.7618, 0.09, 0.9823], ["Sr", 0.6939, 0.2712, 0.2034], ["O", 0.6508, 0.0618, 0.1297], ["Sr", 0.6852, 0.5514, 0.732], ["O", 0.4001, 0.9215, 0.1707], ["Sr", 0.3413, 0.5122, 0.3219], ["O", 0.3014, 0.3416, 0.4238], ["O", 0.1505, 0.7684, 0.17], ["O", 0.118, 0.0309, 0.1525], ["O", 0.8161, 0.2856, 0.3566], ["Sr", 0.7118, 0.6082, 0.3295], ["Sr", 0.9716, 0.9714, 0.5209], ["Sr", 0.2626, 0.7071, 0.0305], ["Sr", 0.7335, 0.8892, 0.2307], ["O", 0.1515, 0.5847, 0.413], ["Sr", 0.5654, 0.2467, 0.7979], ["Sr", 0.6499, 0.3901, 0.4679], ["O", 0.8524, 0.2132, 0.084], ["O", 0.5767, 0.2194, 0.3658], ["Sr", 0.2272, 0.0155, 0.5519], ["Sr", 0.4731, 0.1059, 0.2388], ["O", 0.1144, 0.7939, 0.89], ["Sr", 0.0259, 0.7144, 0.3068]]}, "structure_after_r2scan": {"lattice_angstrom": [[12.219, 0.001, 0.075], [0.001, 11.646, 0.198], [0.075, 0.198, 12.427]], "sites_fractional": [["Sr", 0.7205, 0.1023, 0.4482], ["Sr", 0.7139, 0.8112, 0.8492], ["O", 0.5435, 0.5325, 0.3677], ["O", 0.9939, 0.3839, 0.5888], ["Sr", 0.9449, 0.5709, 0.5394], ["Tb", 0.2508, 0.1741, 0.7779], ["Sr", 0.9594, 0.7178, 0.7828], ["O", 0.7704, 0.4603, 0.129], ["Sr", 0.2219, 0.2176, 0.3026], ["Sr", 0.4387, 0.2253, 0.5056], ["O", 0.3648, 0.7314, 0.3941], ["O", 0.0944, 0.6449, 0.6659], ["Sr", 0.2363, 0.9025, 0.279], ["Sr", 0.1272, 0.4974, 0.8228], ["Tb", 0.9581, 0.2594, 0.4703], ["O", 0.8618, 0.1542, 0.5782], ["O", 0.6235, 0.805, 0.3677], ["Sr", 0.9695, 0.1081, 0.2542], ["O", 0.1192, 0.8534, 0.449], ["O", 0.0737, 0.1297, 0.4256], ["Sr", 0.3915, 0.3804, 0.0218], ["O", 0.8, 0.6144, 0.8633], ["O", 0.7734, 0.2152, 0.8412], ["O", 0.3991, 0.5799, 0.1233], ["O", 0.3072, 0.5477, 0.892], ["O", 0.3816, 0.2237, 0.8905], ["O", 0.0658, 0.2943, 0.2171], ["O", 0.8783, 0.7749, 0.1779], ["Sr", 0.0442, 0.9678, 0.8267], ["O", 0.8607, 0.8646, 0.6791], ["Sr", 0.5204, 0.9282, 0.0132], ["Sr", 0.8021, 0.3937, 0.9433], ["Sr", 0.4945, 0.6303, 0.5275], ["Sr", 0.5009, 0.6273, 0.9508], ["Sr", 0.475, 0.9329, 0.7273], ["Sr", 0.1918, 0.4323, 0.5527], ["O", 0.6184, 0.9847, 0.5835], ["O", 0.3715, 0.1098, 0.6623], ["O", 0.6246, 0.0099, 0.8578], ["Sr", 0.4638, 0.9054, 0.4597], ["O", 0.3326, 0.8481, 0.6092], ["Sr", 0.049, 0.2372, 0.0346], ["Sr", 0.7909, 0.6514, 0.0593], ["O", 0.21, 0.3462, 0.733], ["O", 0.4015, 0.8146, 0.8992], ["O", 0.9013, 0.5693, 0.3603], ["Tb", 0.2228, 0.7138, 0.5185], ["O", 0.5543, 0.3638, 0.6312], ["O", 0.3531, 0.058, 0.3904], ["Sr", 0.2821, 0.072, 0.0436], ["Sr", 0.7149, 0.8005, 0.5593], ["O", 0.1003, 0.088, 0.6835], ["O", 0.8676, 0.9425, 0.9265], ["O", 0.3488, 0.2261, 0.1461], ["O", 0.5957, 0.7266, 0.7095], ["O", 0.142, 0.108, 0.9133], ["O", 0.33, 0.5772, 0.6191], ["Sr", 0.9326, 0.4311, 0.2348], ["O", 0.8494, 0.9793, 0.3695], ["Sr", 0.2777, 0.7268, 0.7686], ["Sr", 0.3937, 0.4352, 0.748], ["O", 0.7307, 0.5852, 0.5396], ["Sr", 0.4853, 0.7297, 0.2308], ["Sr", 0.0225, 0.8693, 0.07], ["Sr", 0.9767, 0.2538, 0.7401], ["O", 0.5602, 0.4346, 0.8812], ["Sr", 0.7609, 0.0479, 0.7124], ["O", 0.6252, 0.7583, 0.0516], ["O", 0.991, 0.3772, 0.8992], ["Tb", 0.7651, 0.085, 0.9775], ["Sr", 0.7075, 0.2695, 0.1997], ["O", 0.6469, 0.0663, 0.1195], ["Sr", 0.672, 0.534, 0.7265], ["O", 0.4, 0.9226, 0.1653], ["Sr", 0.3369, 0.5189, 0.3188], ["O", 0.3048, 0.3443, 0.4248], ["O", 0.1487, 0.7587, 0.1709], ["O", 0.1215, 0.0299, 0.1582], ["O", 0.8287, 0.2838, 0.3521], ["Sr", 0.721, 0.6227, 0.3354], ["Sr", 0.9729, 0.969, 0.5228], ["Sr", 0.2609, 0.7037, 0.0305], ["Sr", 0.7394, 0.9033, 0.2309], ["O", 0.1499, 0.5832, 0.4201], ["Sr", 0.5633, 0.2344, 0.8051], ["Sr", 0.6562, 0.3926, 0.4632], ["O", 0.8598, 0.194, 0.0845], ["O", 0.5858, 0.2184, 0.3632], ["Sr", 0.2258, 0.0251, 0.5442], ["Sr", 0.4765, 0.1073, 0.2382], ["O", 0.1077, 0.7772, 0.8961], ["Sr", 0.0267, 0.7194, 0.3141]]}, "run_times": ["r²SCAN and HSE06 on the channel's crystal in our DFT code (4 atoms): 11 s on 16 vCPUs (Intel Xeon).", "melt and quench of the insulator on the channel with PET-MAD, 10 runs (292 atoms): 576 to 1,419 s each on 16 vCPUs (AMD EPYC, Intel Xeon).", "r²SCAN relaxation of the stack in our DFT code, 10 runs (382 atoms): 804 to 1,933 s each on 16 vCPUs (AMD EPYC, Intel Xeon).", "melt, quench and vibrations of the glass with PET-MAD, on its energy's gradient, 6 runs (92 atoms): 2,009 to 2,906 s each on 4 vCPUs (AMD EPYC).", "r²SCAN relaxation of the glass in our DFT code, 6 runs (92 atoms): 188 to 601 s each on 16 vCPUs (AMD EPYC, Intel Xeon).", "levels of the glass in our DFT code, once with HSE06 and twice with dielectric-dependent PBE0, 6 runs (92 atoms): 206 to 423 s each on 16 vCPUs (AMD EPYC, Intel Xeon)."]}